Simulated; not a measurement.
{"formula": "Ag7VF12", "space_group": "R-3", "property": "band gap and magnetic moments under pressure", "method": {"name": "r²SCAN, from cells of slightly less and more volume with the shape and atoms relaxed, at 0 K", "program": "dft", "known_error": "In our tests of r²SCAN on nine mostly stiff crystals without moments, the gap's dE/d ln V was on average 1.0 eV from the measured one and its dE/dP 7 meV per GPa, though a soft crystal's error per GPa can be many times that, and those tests say nothing of a magnet's slopes."}, "notes": ["The remaining notes are on the crystal's structure and ground state.", "r²SCAN can choose the wrong magnetic order, or give one to a crystal that really has none."], "caution": "Some of these results are doubtful; see the notes after them.", "structure": {"cell": {"a": 10.376, "c": 9.678}, "sites": [["Ag", "3a", 0, 0, 0], ["Ag", "18f", 0.0684, 0.4419, 0.8198], ["V", "3b", 0, 0, 0.5], ["F", "18f", -0.0506, 0.8368, 0.6052], ["F", "18f", 0.1261, 0.6774, 0.7755]], "relaxed_in": "r²SCAN", "starting_structure": "a calculated one from the Alexandria database"}, "values": {"gap_slope_with_pressure_meV_per_GPa": null, "gap_slope_with_log_volume_eV": null, "least_direct_gap_slope_with_log_volume_eV": null, "log_moment_slope_with_log_volume": null, "hydrostatic_bulk_modulus_GPa": 39.6}, "ground_state": {"method": "r²SCAN", "program": "dft", "energy_above_hull_meV_per_atom": 31, "band_gap_eV": 0.21, "magnetic_order": "ferrimagnetic", "kind_of_order_is_decided_in_this_method": false}, "notes_on_the_results": {"notes": ["With 1% less and more volume (steps of 0.01 in ln V), and the shape and atoms relaxed, in the same magnetic order, the pressure changes by +0.41 and −0.38 GPa, which is a bulk modulus of 39.6 GPa. Each 1% of volume changes a by 0.13% and c by 0.74%.", "The r²SCAN gap changes by −26 meV when squeezed and by +31 meV when stretched. Those make no single slope. The squeezed side alone gives a dE/d ln V of 2.62 eV and the stretched side 3.11, and neither counts as a result.", "The least direct gap changes by −26 meV when squeezed and by +31 meV when stretched. Those make no single slope. The squeezed side alone gives a dE/d ln V of 2.62 eV and the stretched side 3.11, and neither counts as a result.", "The moments are too weak for a slope, at 0.040 μB per atom. From the squeezed cell to the stretched one, the integral of the spin density's size is 0.045, 0.040 and 0.034 μB per atom.", "The remaining notes are on the crystal's structure and ground state.", "The crystal's relaxation moved far from the starting structure.", "The magnetic order is undecided, since the lowest states are too close to rank with confidence.", "In r²SCAN, a gap as narrow as this crystal's is often half the real one, or less."]}, "run_times": {"this_property": ["r²SCAN relaxation in a fixed cell, 6 runs (20 atoms, 162 k-points, spin-polarised): from 22 s (1 step) to 57 s (5 steps) on 16 vCPUs, summing to 3.8 min.", "r²SCAN single point with band energies, 3 runs (20 atoms, 162 k-points, bands at 80 k-points, spin-polarised): 26 to 31 s each on 16 vCPUs (AMD EPYC), summing to 83 s.", "Together these used 83 vCPU-minutes."]}}